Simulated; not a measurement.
{"series": "Substitutes for N, and its vacancy, at the perfect basal screw dislocation (shuffle set) in GaN", "what_changes": "the defect", "about": "These values are gathered from the members' own records, and the series may have further members that aren't given here. A pair of members is compared in the methods that have both. The methods disagree on it if two put it in opposite orders, each by more than any stated margin, and it's otherwise too close to tell if one is within that margin. Signs are counted likewise. A percentage is null where the mean size is within the margin. Agreement between methods doesn't show that they're right.", "quantities": [{"quantity": "the binding energy at the best place found, with the Fermi level at mid-gap unless a note says otherwise, in eV (positive for attraction)", "methods_and_checks": ["Plane-wave PAW DFT, on periodic arrays of dislocations 1 to 4 nm apart. r²SCAN relaxed the structures, and the other methods are single points. This kind of calculation missed its small check against measurements. In Si, r²SCAN binds neutral O 44% and neutral B 90% more strongly than measured, and neutral Au 53% more weakly, though measurements average over sites. A weaker check of sites, mostly against images of nitride alloys, passed with 9 of 10: in eight cases in GaN, AlN and diamond (four from one experiment) r²SCAN puts the solute on the observed side of the core, as its size alone would, and in GaN it picks the dislocation that gathers more Al, but not the one that gathers more Mg. Binding energies in other hosts, and the charge levels, are unchecked."], "members": [{"member": "vacancy", "note": "Its charge is +1 at the core and +1 in the perfect crystal. Its record lists doubts.", "r²SCAN": 1.81, "HSE06": 1.8, "dielectric-dependent r²SCAN hybrid": 2.08}, {"member": "H", "note": "Its charge is +2 at the core and +2 in the perfect crystal.", "r²SCAN": 1.76, "HSE06": 1.77, "dielectric-dependent r²SCAN hybrid": 1.89}, {"member": "O", "note": "Its charge is +1 at the core and +1 in the perfect crystal.", "r²SCAN": 0.63, "HSE06": 0.66, "dielectric-dependent r²SCAN hybrid": 0.74}, {"member": "F", "note": "Its charge is +2 at the core and +2 in the perfect crystal.", "r²SCAN": 1.4, "HSE06": 1.43, "dielectric-dependent r²SCAN hybrid": 1.52}, {"member": "P", "r²SCAN": 1.05, "HSE06": 1.11, "dielectric-dependent r²SCAN hybrid": 1.09}, {"member": "S", "note": "Its charge is +1 at the core and +1 in the perfect crystal.", "r²SCAN": 0.93, "HSE06": 0.98, "dielectric-dependent r²SCAN hybrid": 0.98}, {"member": "As", "r²SCAN": 1.28, "HSE06": 1.35, "dielectric-dependent r²SCAN hybrid": 1.33}, {"member": "Se", "note": "Its charge is +1 at the core and +1 in the perfect crystal.", "r²SCAN": 1.14, "HSE06": 1.2, "dielectric-dependent r²SCAN hybrid": 1.2}], "agreement": {"margin": 0.03, "all methods": {"on_each_member's_sign": {"agree": 8, "disagree": 0}, "on_each_pair's_order": {"agree": 27, "disagree": 0, "too_close_to_tell": 1}}, "HSE06 against r²SCAN": {"on_each_member's_sign": {"agree": 8, "disagree": 0}, "on_each_pair's_order": {"agree": 27, "disagree": 0, "too_close_to_tell": 1}, "mean_difference": 0.0375, "mean_absolute_difference_as_percent_of_the_mean_size": 3.2, "mean_absolute_difference_in_changes_between_members_as_percent_of_their_mean_size": 6.8}, "dielectric-dependent r²SCAN hybrid against r²SCAN": {"on_each_member's_sign": {"agree": 8, "disagree": 0}, "on_each_pair's_order": {"agree": 28, "disagree": 0}, "mean_difference": 0.104, "mean_absolute_difference_as_percent_of_the_mean_size": 8.3, "mean_absolute_difference_in_changes_between_members_as_percent_of_their_mean_size": 16.7}}}]}